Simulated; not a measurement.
{"formula": "CaLa2Te3", "space_group": "P-3m1", "property": "Bader charges", "method": {"name": "r²SCAN+rVV10, with Bader's analysis of the density", "program": "our DFT code", "known_error": "In our tests on over 100 crystals, our DFT code's and VASP's mean charges of an element differed by 0.01 e in the median, and by about 0.3 e at most, in perchlorates, where our DFT code's match a calculation with all the electrons."}, "notes": ["Sites are numbered by element in the order of the structure's list, and are given only where an element's atoms differ by 0.05 e or more.", "A Bader charge is not an oxidation state: in a salt it's usually smaller, and in an alloy it also counts how the atoms share the space.", "Our own script averages the atoms' charges, and gives any maximum of the density on a bond between two like atoms of a non-metal or metalloid to those atoms.", "Electrons between the atoms, as in an electride, count as an atom's unless the density has a maximum there.", "The values leave out spin–orbit coupling."], "structure": {"cell": {"a": 4.535, "c": 11.176}, "sites": [["Ca", "1a", 0, 0, 0], ["La", "2d", "1/3", "2/3", 0.3387], ["Te", "1b", 0, 0, 0.5], ["Te", "2d", "1/3", "2/3", 0.8403]], "relaxed_in": "r²SCAN+rVV10", "starting_structure": "a calculated one from the Open Quantum Materials Database"}, "values": {"mean_charges_e": {"Ca": 1.46, "La": 1.5, "Te": -1.49}, "charges_of_unlike_sites_e": {"Te1": -1.56, "Te2": -1.45}, "mean_basin_volumes_Å3": {"Ca": 14.8, "La": 24.8, "Te": 44.8}}, "ground_state": {"method": "r²SCAN+rVV10", "program": "our DFT code", "energy_above_hull_meV_per_atom": 16, "magnetic_order": "none"}, "run_times": {"this_property": ["Our DFT code, r²SCAN+rVV10 single point with Bader charges (6 atoms, 605 k-points): 25 s on 4 vCPUs (AMD EPYC)."]}}